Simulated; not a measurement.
{"formula": "Ag2IrF8", "space_group": "C2/m", "property": "relaxed structure and formation energy", "method": {"name": "r²SCAN+rVV10", "program": "our DFT code", "known_error": "On layered crystals in our tests, it missed measured formation enthalpies by 0.08 eV per atom and volumes by 1.9% on average; but in 131 F-rich crystals, r²SCAN+rVV10, mostly without a U, made every volume smaller than the measured one, by 6% on average. Its competing phases and elements may have used any of our builds. Put on one zero, their energies agreed within 0.13 meV per atom in nine of ten, but about one magnetic run in fifty ended in another state."}, "notes": ["A learned potential took the relaxation's first steps, and DFT finished it. No distortion of lower symmetry was looked for, except any that an order of spins or orbitals brings, so the crystal may be unstable against one.", "The values with spin–orbit coupling rest on a further run, with no atom moved and the spins started along c. All the others leave it out. In our tests on six compounds, our DFT code and VASP differed by 0.01 eV per atom on average in the coupling's effect on the formation energy.", "The hull is built from a list of measured and predicted phases of these elements, in the same method. Most of those were relaxed by a learned potential and then loosely by DFT, which in a few left the potential's cell as it was.", "In our tests the cohesive energies of 22 transition metals missed by 0.4 eV per atom on average, and a compound carries its elements' errors in proportion.", "The states at the Fermi level are averaged over about 0.1 eV.", "A label such as F1 counts that element's sites, in the structure's order.", "The formation energy is relative to fcc Ag, fcc Ir and F₂ molecules.", "Our list of phases has no other structure of this formula, so none was compared.", "Without a U, r²SCAN+rVV10 can turn an insulating oxide or halide with moments into a metal.", "The magnetic orders were compared without spin–orbit coupling, which is strong on Ir, and can change which is lowest.", "r²SCAN+rVV10 can give a metal moments that are too large, or that the real one lacks, and can choose the wrong order."], "caution": "Some of these results are doubtful; see the notes after them.", "values": {"formation_energy_eV_per_atom": -1.495, "energy_above_hull_meV_per_atom": 42, "cohesive_energy_eV_per_atom": 3.41, "band_gap_eV": 0.0, "states_at_fermi_level_per_eV_per_atom": 0.44, "unenhanced_sommerfeld_coefficient_mJ_per_K2_per_mol_of_atoms": 1.05, "density_g_per_cm3": 6.04, "volume_Å3_per_atom": 14.0, "magnetic_order": "ferromagnetic", "kind_of_order_is_decided_in_this_method": false, "net_moment_μB_per_formula_unit": 3.0, "formation_energy_with_spin_orbit_eV_per_atom": -1.508, "band_gap_with_spin_orbit_eV": 0.0, "states_at_fermi_level_with_spin_orbit_per_eV_per_atom": 0.54, "dimensions_of_bonding": 3, "is_polar": false, "nearest_neighbours_Å": {"Ir–F": 1.89, "Ag–F": 2.2}, "neighbours": {"Ag": "6 F at 2.20 to 2.46 Å [AgF₆ octahedron, uneven bonds, angles 79 to 101°]", "Ir": "6 F (4 at 1.89 and 2 at 1.91 Å) [IrF₆ octahedron, angles 86 to 94°]", "F1": "1 Ir at 1.91 Å and 1 Ag at 2.20 Å (Ir–F–Ag 129°)", "F2": "3 Ag (1 at 2.20, 1 at 2.22 and 1 at 2.24 Å)", "F3": "1 Ir at 1.89 Å and 1 Ag at 2.46 Å (Ir–F–Ag 143°)"}, "shortest_distances_of_other_pairs_Å": {"Ag–Ag": 3.29, "Ag–Ir": 3.72}, "lowest_mixture_of_other_formulas": [{"formula": "AgIrF6", "space_group": "R-3", "share_of_atoms": 0.727, "formation_energy_eV_per_atom": -1.61, "structure_is_from": "OQMD"}, {"formula": "AgF2", "space_group": "Pbca", "share_of_atoms": 0.273, "formation_energy_eV_per_atom": -1.343, "structure_is_from": "the Materials Project"}], "energy_above_that_mixture_meV_per_atom": 42}, "structure": {"cell": {"a": 9.27, "b": 7.58, "c": 4.416, "beta": 83.03}, "sites": [["Ag", "4i", 0.3634, 0, 0.2759], ["Ir", "2a", 0, 0, 0], ["F", "4i", 0.1242, 0, 0.3154], ["F", "4i", 0.3978, 0, 0.7649], ["F", "8j", 0.1213, 0.1795, 0.8133]], "relaxed_in": "r²SCAN+rVV10", "before_relaxation": {"source": "a calculated one from the Alexandria database", "space_group": "C2/m", "cell": {"a": 10.06, "b": 7.852, "c": 4.471, "beta": 92.26}, "sites": [["Ag", "4i", 0.3747, 0, 0.2352], ["Ir", "2a", 0, 0, 0], ["F", "4i", 0.1512, 0, 0.2819], ["F", "4i", 0.3983, 0, 0.7381], ["F", "8j", 0.0895, 0.1743, 0.7867]]}}, "notes_on_the_results": {"notes": ["Through its 6 F, Ag shares edges with 2 Ag, and corners with 2 Ag (Ag–F–Ag 164°) and 3 Ir. Through its 6 F, Ir shares corners with 6 Ag.", "The magnetic order is undecided, since the lowest states are too close to rank with confidence."]}, "run_times": {"relaxation_and_ground_state": ["The learned potential PET-MAD, first guess at the structure, which DFT may not use (11 atoms): 13 s on 4 vCPUs (AMD EPYC).", "Our DFT code, r²SCAN+rVV10 single point, 2 runs (11 atoms): 13 s (189 k-points, light settings) and 14 s (54 k-points, spin-polarised) on 4 vCPUs (AMD EPYC).", "Our DFT code, r²SCAN+rVV10 single point, 27 runs (spin-polarised): from 6 s (11 atoms, 192 k-points, light settings) to 59 s (22 atoms, 320 k-points) on 16 vCPUs (AMD EPYC), summing to 7.2 min.", "Our DFT code, r²SCAN+rVV10 relaxation, 2 runs (11 atoms, spin-polarised): 20 s (288 k-points, 3 steps) and 43 s (252 k-points, 13 steps) on 16 vCPUs (AMD EPYC).", "Our DFT code, r²SCAN+rVV10 single point with band energies, 3 runs (11 atoms, 640 k-points, spin-polarised): from 15 s (bands at 15 k-points) to 42 s (bands at 436 k-points) on 16 vCPUs (AMD EPYC), summing to 84 s.", "Our DFT code, r²SCAN+rVV10 single point with density of states (11 atoms, 128 k-points, 1,024-point k-mesh for the density of states, spin-polarised): 13 s on 16 vCPUs (AMD EPYC).", "Our DFT code, r²SCAN+rVV10+SOC single point with density of states (11 atoms, 128 k-points, 1,024-point k-mesh for the density of states): 3.1 min on 16 vCPUs (AMD EPYC).", "Together these used 3.5 vCPU-hours."]}}